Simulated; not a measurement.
{"series": "Responses to fields and strains: ZrO2 with 2n Gd on cation sites and n anion vacancies, in a cell of 32 formula units, as a (001) film at 0% strain", "what_changes": "the number n", "about": "These values are gathered from the members' own records, and the series may have further members that aren't given here. A pair of members is compared in the methods that have both. The methods disagree on it if two put it in opposite orders, each by more than any stated margin, and it's otherwise too close to tell if one is within that margin. Signs are counted likewise. A percentage is null where the mean size is within the margin. Agreement between methods doesn't show that they're right.", "quantities": [{"quantity": "the polar phase's static permittivity normal to the film", "methods_and_checks": ["DFT, for one domain at 0 K, from structures that the learned potential PET-MAD proposed. Each functional has its own relaxations. Against measurements, the static permittivity of stress-free cells in r²SCAN+rVV10 had errors of −31 to +145% (8 values) in HfO2 and its alloys and −11 to +27% (6 values) in ZrO2 and its alloys."], "members": [{"member": "n = 0 (Zr32O64)", "r²SCAN+rVV10": 26.7, "r²SCAN": 27.6, "PBEsol": 27.4, "LDA": 25.5}, {"member": "n = 1 (Zr30Gd2O63)", "r²SCAN+rVV10": 31.4, "r²SCAN": 31.6, "PBEsol": 31.5, "LDA": 34.1}, {"member": "n = 2 (Zr28Gd4O62)", "note": "Its own record lists a doubt. Of two searches for the stress-free polar phase, before any neutral vacancy was added, the less distorted cell was kept, which lay 16% of the way to another phase or variant. The other, at 45%, was 22 meV per formula unit lower in r²SCAN+rVV10.", "r²SCAN+rVV10": 32.7, "r²SCAN": 32.0, "PBEsol": 33.0, "LDA": 47.1}], "agreement": {"margin": 0.3, "all methods": {"on_each_member's_sign": {"agree": 3, "disagree": 0}, "on_each_pair's_order": {"agree": 3, "disagree": 0}}, "r²SCAN against r²SCAN+rVV10": {"on_each_member's_sign": {"agree": 3, "disagree": 0}, "on_each_pair's_order": {"agree": 3, "disagree": 0}, "mean_difference": 0.133, "mean_absolute_difference_as_percent_of_the_mean_size": 2.0, "mean_absolute_difference_in_changes_between_members_as_percent_of_their_mean_size": 26.7}, "PBEsol against r²SCAN+rVV10": {"on_each_member's_sign": {"agree": 3, "disagree": 0}, "on_each_pair's_order": {"agree": 3, "disagree": 0}, "mean_difference": 0.367, "mean_absolute_difference_as_percent_of_the_mean_size": 1.2, "mean_absolute_difference_in_changes_between_members_as_percent_of_their_mean_size": 10.0}, "LDA against r²SCAN+rVV10": {"on_each_member's_sign": {"agree": 3, "disagree": 0}, "on_each_pair's_order": {"agree": 3, "disagree": 0}, "mean_difference": 5.3, "mean_absolute_difference_as_percent_of_the_mean_size": 20.2, "mean_absolute_difference_in_changes_between_members_as_percent_of_their_mean_size": 260.0}}}, {"quantity": "the polar phase's e33, in C/m²", "methods_and_checks": ["DFT, for one domain at 0 K, from structures that the learned potential PET-MAD proposed. Each functional has its own relaxations. Signs are for an axis along the polarisation, as counted from the fluorite structure. This quantity wasn't checked against measurements in HfO2 or ZrO2."], "members": [{"member": "n = 0 (Zr32O64)", "r²SCAN+rVV10": -1.66, "r²SCAN": -1.49, "PBEsol": -1.57, "LDA": -1.78}, {"member": "n = 1 (Zr30Gd2O63)", "r²SCAN+rVV10": -1.24, "r²SCAN": -1.03, "PBEsol": -1.16, "LDA": -1.32}, {"member": "n = 2 (Zr28Gd4O62)", "note": "Its own record lists a doubt. Of two searches for the stress-free polar phase, before any neutral vacancy was added, the less distorted cell was kept, which lay 16% of the way to another phase or variant. The other, at 45%, was 22 meV per formula unit lower in r²SCAN+rVV10.", "r²SCAN": -0.9, "PBEsol": -1.02, "LDA": -0.77}]}, {"quantity": "the polar phase's d33 with its plane clamped, in pm/V", "methods_and_checks": ["DFT, for one domain at 0 K, from structures that the learned potential PET-MAD proposed. Each functional has its own relaxations. Signs are for an axis along the polarisation, as counted from the fluorite structure. This quantity wasn't checked against measurements in HfO2 or ZrO2."], "members": [{"member": "n = 0 (Zr32O64)", "r²SCAN+rVV10": -4.42, "r²SCAN": -3.91, "PBEsol": -4.3, "LDA": -4.77}, {"member": "n = 1 (Zr30Gd2O63)", "r²SCAN+rVV10": -3.32, "r²SCAN": -2.76, "PBEsol": -3.2, "LDA": -3.51}, {"member": "n = 2 (Zr28Gd4O62)", "note": "Its own record lists a doubt. Of two searches for the stress-free polar phase, before any neutral vacancy was added, the less distorted cell was kept, which lay 16% of the way to another phase or variant. The other, at 45%, was 22 meV per formula unit lower in r²SCAN+rVV10.", "r²SCAN": -2.45, "PBEsol": -2.86, "LDA": -2.06}]}, {"quantity": "the tetragonal phase's static permittivity normal to the film, with its fourfold axis in the film's plane", "methods_and_checks": ["DFT, for one domain at 0 K, from structures that the learned potential PET-MAD proposed. Each functional has its own relaxations. Against measurements, the static permittivity of stress-free cells in r²SCAN+rVV10 had errors of −31 to +145% (8 values) in HfO2 and its alloys and −11 to +27% (6 values) in ZrO2 and its alloys."], "members": [{"member": "n = 0 (Zr32O64)", "r²SCAN+rVV10": 69.7, "r²SCAN": 81.7, "PBEsol": 76.4, "LDA": 58.3}, {"member": "n = 1 (Zr30Gd2O63)", "r²SCAN+rVV10": 61.3, "r²SCAN": 74.1, "PBEsol": 66.1, "LDA": 50.6}, {"member": "n = 2 (Zr28Gd4O62)", "note": "In r²SCAN+rVV10, r²SCAN and PBEsol the tetragonal cell has distorted with the cell's own period, and only 19 to 43% of the Hf and Zr that could have eight bonds keep them. That can halve its permittivity. The other methods are in a less distorted form.", "r²SCAN": 36.9, "PBEsol": 37.2, "LDA": 35.7}]}, {"quantity": "the monoclinic phase's static permittivity normal to the film, with its long axis (when stress-free) along the film's normal and its twofold axis in the film's plane", "methods_and_checks": ["DFT, for one domain at 0 K, from structures that the learned potential PET-MAD proposed. Each functional has its own relaxations. Against measurements, the static permittivity of stress-free cells in r²SCAN+rVV10 had errors of −31 to +145% (8 values) in HfO2 and its alloys and −11 to +27% (6 values) in ZrO2 and its alloys."], "members": [{"member": "n = 0 (Zr32O64)", "r²SCAN+rVV10": 16.4, "r²SCAN": 16.8, "PBEsol": 17.0, "LDA": 16.0}, {"member": "n = 1 (Zr30Gd2O63)", "r²SCAN+rVV10": 16.5, "r²SCAN": 16.9, "PBEsol": 17.1, "LDA": 16.1}, {"member": "n = 2 (Zr28Gd4O62)", "r²SCAN+rVV10": 16.8, "r²SCAN": 17.3, "PBEsol": 17.5, "LDA": 16.4}], "agreement": {"margin": 0.2, "all methods": {"on_each_member's_sign": {"agree": 3, "disagree": 0}, "on_each_pair's_order": {"agree": 2, "disagree": 0, "too_close_to_tell": 1}}, "r²SCAN against r²SCAN+rVV10": {"on_each_member's_sign": {"agree": 3, "disagree": 0}, "on_each_pair's_order": {"agree": 2, "disagree": 0, "too_close_to_tell": 1}, "mean_difference": 0.433, "mean_absolute_difference_as_percent_of_the_mean_size": 2.6, "mean_absolute_difference_in_changes_between_members_as_percent_of_their_mean_size": 25.0}, "PBEsol against r²SCAN+rVV10": {"on_each_member's_sign": {"agree": 3, "disagree": 0}, "on_each_pair's_order": {"agree": 2, "disagree": 0, "too_close_to_tell": 1}, "mean_difference": 0.633, "mean_absolute_difference_as_percent_of_the_mean_size": 3.8, "mean_absolute_difference_in_changes_between_members_as_percent_of_their_mean_size": 25.0}, "LDA against r²SCAN+rVV10": {"on_each_member's_sign": {"agree": 3, "disagree": 0}, "on_each_pair's_order": {"agree": 2, "disagree": 0, "too_close_to_tell": 1}, "mean_difference": -0.4, "mean_absolute_difference_as_percent_of_the_mean_size": 2.4, "mean_absolute_difference_in_changes_between_members_as_percent_of_their_mean_size": 0.0}}}]}